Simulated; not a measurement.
{"formula": "MnPd2Cu", "space_group": "Fm-3m", "property": "relaxed structure and formation energy", "method": {"name": "r²SCAN", "program": "dft", "known_error": "On magnetic metals in our tests, it missed measured formation enthalpies by 0.08 eV per atom and volumes by 2% on average. Its competing phases and elements may have used any of our builds. Put on one zero, their energies agreed within 0.13 meV per atom in nine of ten, but about one magnetic run in fifty ended in another state."}, "notes": ["A learned potential took the relaxation's first steps, and DFT finished it. No distortion of lower symmetry was looked for, except any that an order of spins or orbitals brings, so the crystal may be unstable against one.", "The hull is built from a list of measured and predicted phases of these elements, in the same method. Most of those were relaxed by a learned potential and then loosely by DFT, which in a few left the potential's cell as it was.", "In our tests the cohesive energies of 22 transition metals missed by 0.4 eV per atom on average, and a compound carries its elements' errors in proportion.", "The states at the Fermi level are averaged over about 0.1 eV.", "The formation energy is relative to antiferromagnetic δ-Mn (lower in r²SCAN than its usual form), fcc Pd (ferromagnetic in r²SCAN, unlike the real metal; the moments lower that metal by about 10 meV per Pd atom) and fcc Cu.", "The relaxed crystal is itself among the listed phases, one from the Materials Project.", "r²SCAN can give a metal moments that are too large, or that the real one lacks, and can choose the wrong order."], "caution": "Some of these results are doubtful; see the notes after them.", "values": {"formation_energy_eV_per_atom": -0.35, "energy_above_hull_meV_per_atom": 14, "cohesive_energy_eV_per_atom": 4.18, "band_gap_eV": 0.0, "states_at_fermi_level_per_eV_per_atom": 0.2, "unenhanced_sommerfeld_coefficient_mJ_per_K2_per_mol_of_atoms": 0.47, "density_g_per_cm3": 9.79, "volume_Å3_per_atom": 14.04, "magnetic_order": "ferromagnetic", "kind_of_order_is_decided_in_this_method": true, "net_moment_μB_per_formula_unit": 4.64, "dimensions_of_bonding": 3, "is_polar": false, "nearest_neighbours_Å": {"Mn–Pd": 2.63, "Pd–Cu": 2.63}, "neighbours": {"Mn": "8 Pd at 2.63 Å and 6 Cu at 3.04 Å", "Pd": "4 Cu at 2.63 Å, 4 Mn at 2.63 Å and 6 Pd at 3.04 Å", "Cu": "8 Pd at 2.63 Å and 6 Mn at 3.04 Å"}, "lowest_mixture_of_other_formulas": [{"formula": "MnPd3Cu2", "space_group": "P-3m1", "share_of_atoms": 0.545, "formation_energy_eV_per_atom": -0.291, "structure_is_by_analogy": true}, {"formula": "Mn7Pd9", "space_group": "I4/mmm", "share_of_atoms": 0.364, "formation_energy_eV_per_atom": -0.521, "structure_is_from": "the Materials Project"}, {"formula": "PdCu3", "space_group": "P4/mmm", "share_of_atoms": 0.091, "formation_energy_eV_per_atom": -0.102, "structure_is_from": "the Materials Project"}], "energy_above_that_mixture_meV_per_atom": 7}, "structure": {"cell": {"a": 6.08}, "sites": [["Mn", "4a", 0, 0, 0], ["Pd", "8c", 0.25, 0.25, 0.25], ["Cu", "4b", 0.5, 0.5, 0.5]], "relaxed_in": "r²SCAN", "before_relaxation": {"source": "a calculated one from the Open Quantum Materials Database", "space_group": "Fm-3m", "cell": {"a": 6.114}, "sites": [["Mn", "4a", 0, 0, 0], ["Pd", "8c", 0.25, 0.25, 0.25], ["Cu", "4b", 0.5, 0.5, 0.5]]}}, "notes_on_the_results": {"notes": ["The crystal lies 14 meV per atom above another structure of this formula, one from OQMD in space group P4/mmm. That structure has a formation energy of −0.364 eV per atom and 14.0 Å³ per atom, and is listed with 4 atoms in its primitive cell. On its own mesh of k-points, that structure's gap is zero in r²SCAN."]}, "run_times": {"relaxation_and_ground_state": ["The learned potential PET-OMat, first guess at the structure, which DFT may not use (4 atoms): 12 s on 4 vCPUs (AMD EPYC).", "r²SCAN single point, 5 runs (spin-polarised): from 4 s (4 atoms, 1,024 k-points, light settings) to 15 s (8 atoms, 512 k-points, light settings) on 4 vCPUs (AMD EPYC), summing to 36 s.", "r²SCAN single point, 2 runs (spin-polarised): 11 s (16 atoms, 256 k-points, light settings) and 22 s (8 atoms, 2,048 k-points) on 16 vCPUs (AMD EPYC).", "r²SCAN relaxation (4 atoms, 9×9×9 k-mesh, spin-polarised, 5 steps): 6 s on 4 vCPUs (AMD EPYC).", "r²SCAN relaxation, 2 runs (spin-polarised, 4 steps): 9 s (4 atoms, 16×16×16 k-mesh) and 31 s (8 atoms, 2,048 k-points) on 16 vCPUs (AMD EPYC).", "r²SCAN single point (8 atoms, 768 k-points, spin-polarised): 64 s on 16 vCPUs (AMD EPYC).", "r²SCAN relaxation (8 atoms, 768 k-points, spin-polarised, 5 steps): 3.2 min on 16 vCPUs (AMD EPYC).", "r²SCAN single point with band energies (4 atoms, 16×16×16 k-mesh, bands at 132 k-points, spin-polarised): 10 s on 4 vCPUs (AMD EPYC).", "Together these used 93 vCPU-minutes."]}}